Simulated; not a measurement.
{"formula": "LiYPt2Ga2", "space_group": "P-3m1", "property": "plasma frequency and Fermi velocity", "method": {"name": "r²SCAN", "program": "The DFT code and BoltzTraP2 26.3.1", "known_error": "In our tests on 28 metals, its plasma frequencies missed the measured ones by 13% in the median and were mostly too high, most of all in the magnets Fe and FeSn, at 1.7 and 2.6 times the measured."}, "notes": ["BoltzTraP2 interpolated the bands from 572 irreducible k-points. The sums over the Fermi surface are at 300 K, without spin–orbit coupling. The plasma frequency is Drude's, unscreened. All electrons are taken to have one mean free path λ, which isn't calculated. Correlations that make electrons heavier are left out."], "values": {"plasma_frequency_eV": 5.92, "rms_fermi_velocity_1e5_m_per_s": 7.6, "resistivity_times_mean_free_path_1e-16_ohm_m2": 11.4, "lowest_plasma_frequency_eV": 5.15, "highest_plasma_frequency_eV": 6.27, "resistivity_times_mean_free_path_along_best_axis_1e-16_ohm_m2": 10.5, "resistivity_times_mean_free_path_along_worst_axis_1e-16_ohm_m2": 14.0}, "structure": {"cell": {"a": 4.334, "c": 6.446}, "sites": [["Li", "1a", 0, 0, 0], ["Y", "1b", 0, 0, 0.5], ["Pt", "2d", "1/3", "2/3", 0.222], ["Ga", "2d", "1/3", "2/3", 0.815]], "relaxed_in": "r²SCAN", "starting_structure": "a calculated one from the Alexandria database"}, "ground_state": {"method": "r²SCAN", "program": "dft", "energy_above_hull_meV_per_atom": 0, "magnetic_order": "none"}, "notes_on_the_results": {"notes": ["The plasma frequency is 6.27 eV in the ab plane and 5.15 along c, with a root mean square of 5.92. On their own k-mesh, these sums have 0.41 states per eV and atom at the Fermi level.", "The resistivity times λ is 10.5 × 10⁻¹⁶ Ω m² in the ab plane and 14.0 along c, with a harmonic mean of 11.4."]}, "run_times": {"this_property": ["r²SCAN single point with band energies, 4 runs (6 atoms, 450 k-points): from 19 s (bands at 82 k-points) to 33 s (bands at 320 k-points) on 4 vCPUs (Intel Xeon), summing to 1.7 min.", "r²SCAN single point with band energies (6 atoms, 450 k-points, bands at 572 k-points): 10 s on 16 vCPUs (Intel Xeon).", "BoltzTraP2, band interpolation and Boltzmann transport, 3 runs (6 atoms, 6 bands): from 16 s (572 irreducible k-points) to 19 s (238 irreducible k-points) on 4 vCPUs (Intel Xeon), summing to 54 s.", "Together these used 13 vCPU-minutes."]}}